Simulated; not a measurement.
{"formula": "Pa2InSb3", "space_group": "P-4m2", "property": "optical response and colour of a metal", "method": {"name": "r²SCAN+rVV10", "program": "dft", "known_error": "In our tests on 21 metals, its reflectance near 633 nm missed the measured one by 4 percentage points in the median, but by 19 to 28 in copper, TiN and AuAl₂, and in an earlier test by 38 in VN."}, "notes": ["The spectrum is that of independent particles, without local fields or spin–orbit coupling. The free electrons' damping isn't calculated, but taken as 0.1 eV. The transitions between bands are smeared by 0.1 eV, and their lifetimes, which would smooth peaks and dips, are left out.", "A reflectance is a flat surface's at normal incidence, and the colour is that of its mirror reflection in daylight. They and ε are means over polarisations. The film is free-standing and has that mean ε, and the sunlight is AM1.5G. The sphere is far smaller than the wavelength, and a value for a range is a mean over photon energy.", "Correlation, which makes the electrons of a narrow f band heavier, is left out, so the real plasma energies are probably lower. r²SCAN+rVV10 misplaces the f levels of Pa, so the transitions from or to them are unreliable.", "The lowest plasmon is taken as the first energy at which ε₁ rises through zero with an ε₂ under 2, or under 5 if that zero is sharp. The strongest peak of energy loss can lie far higher. Over 8 eV ε₁ often grazes zero, so the plasmon can be many eV wide, and another zero could have counted. Its energy hasn't been tested against measurement.", "The remaining notes are on the crystal's structure and ground state.", "Few compounds of Pa have been made, so a missing competing phase is likelier than usual.", "DFT can miss strong correlation in the 5f bands of protactinium, so the real states at the Fermi level may be quite different."], "structure": {"cell": {"a": 4.292, "c": 8.728}, "sites": [["Pa", "2g", 0, 0.5, 0.2839], ["In", "1a", 0, 0, 0], ["Sb", "1b", 0.5, 0.5, 0], ["Sb", "2g", 0, 0.5, 0.6433]], "relaxed_in": "r²SCAN+rVV10", "starting_structure": "a calculated one from the Open Quantum Materials Database"}, "values": {"unscreened_plasma_energy_of_free_electrons_eV": 1.51, "least_unscreened_plasma_energy_over_polarisations_eV": 1.36, "polarisation_of_plasmon_and_onset": "along c", "lowest_plasmon_eV": 15.78, "interband_onset_eV": null, "reflectance_percent": {"450 nm": 50, "550 nm": 49, "633 nm": 56, "650 nm": 55}, "permittivity_at_633_nm": {"ε1": 3.1, "ε2": 25}, "interband_ε2": {"0.5 eV": 93, "0.75 eV": 35, "1 eV": 22, "1.25 eV": 20, "1.5 eV": 25, "2 eV": 24, "3 eV": 11, "5 eV": 12}, "colour_CIELAB": {"L*": 77, "a*": 3, "b*": 2, "C*": 3}, "sunlight_absorbed_by_an_opaque_piece_percent": 48, "daylight_through_a_10_nm_film_percent": 23, "width_of_hyperbolic_range_eV": 0.0, "absorption_of_a_small_sphere_in_water_um2_per_um3": {"400 to 700 nm": 15, "700 to 1350 nm": 4.6}, "mean_interband_ε2_from_800_to_2500_nm": 32}, "ground_state": {"method": "r²SCAN+rVV10", "program": "dft", "energy_above_hull_meV_per_atom": 0, "magnetic_order": "none"}, "notes_on_the_results": {"notes": ["The free electrons' plasma energy is 1.51 eV (1.4 across c and 1.8 along c). The plasmon is given for light polarised along c, where the crystal conducts best. That polarisation's ε₁ first rises through zero at 0.39 eV, but with an ε₂ of 44 that is too damped to count as a plasmon. The lowest zero that is sharp, or has little loss, is the plasmon at 15.78 eV.", "Up to 8 eV, the mean ε₂ of the transitions between bands has local peaks of 26 at 1.8 eV and 15 at 4.1 eV. For light polarised along c, the ε₂ of the transitions between bands is already over 1 at 0.3 eV, the lowest energy that is looked at, so no onset is given. A clear window, in which it stays under 1 just above the plasmon, is looked for only where the plasmon lies under 5 eV.", "At 633 nm, depending on the polarisation, it reflects 55% across c and 58% along c, a contrast of 3 points.", "The absorption of a small sphere of it in water has no strong, clear peak between 0.5 and 5 eV, but rises to 46 μm² per μm³ by 5 eV. The sphere's plasmon needs ε₁ near −3.5 and a small ε₂.", "From 4.03 eV to 4.86 eV, ε₁ is negative for one polarisation and positive for another, and that is the widest of several such stretches. But to count as hyperbolic it has to be larger in size than ε₂ in both, and no such range is 0.05 eV wide. Within that stretch it comes nearest at 4.19 eV, where ε is 4.0 + 13i across c and −5.4 + 17i along c.", "The remaining notes are on the crystal's structure and ground state.", "Spin–orbit coupling takes the ground state's density of states at the Fermi level from 0.50 to 0.62 per eV per atom."]}, "run_times": {"this_property": ["r²SCAN+rVV10 single point with independent-particle optics (6 atoms, 384 k-points, 192-point k-mesh for the optics, 112 bands, k·p interpolation between the k-points): 84 s on 4 vCPUs (Intel Xeon)."]}}